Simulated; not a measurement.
{"formula": "TiMn2", "space_group": "P6_3/mmc", "property": "relaxed structure and ground state", "method": {"name": "PBE", "program": "dft", "in_general": "The crystal is relaxed with density functional theory in a plane-wave PAW code, using PBE, a GGA functional, with spin. DFT starts from a learned potential's guess (PET-MAD or PET-OMat) where that lies near the starting structure, and from the starting structure too where the guess goes far. A few collinear magnetic orders are tried wherever a moment survives, and the relaxation keeps the starting symmetry unless such an order lowers it. All this is at 0 K, for perfectly ordered crystals, without zero-point energy, spin–orbit coupling, a Hubbard U or long-range dispersion forces."}, "values": {"volume_Å3_per_atom": 12.62, "density_g_per_cm3": 6.92, "formation_energy_eV_per_atom": -0.263, "band_gap_eV": 0.0, "magnetic_order": "none"}, "structure": {"cell": {"a": 4.73, "c": 7.814}, "sites": [["Ti", "4f", "1/3", "2/3", 0.063], ["Mn", "2a", 0, 0, 0], ["Mn", "6h", 0.8277, 0.6554, 0.25]], "relaxed_in": "PBE", "starting_structure": "a measured one from the Crystallography Open Database", "before_relaxation": {"space_group": "P6_3/mmc", "cell": {"a": 4.833, "c": 7.938}, "sites": [["Ti", "4f", "1/3", "2/3", 0.064], ["Mn", "2a", 0, 0, 0], ["Mn", "6h", 0.8279, 0.6558, 0.25]]}}, "measured": ["Measured at an unlisted temperature: a = 4.833 Å and c = 7.938 Å (Portugaliae physica 17, 173, 1986; COD 1523418). The relaxed volume is 5.7% smaller. In the measured cell, the relaxed fractional coordinates put every atom within 0.01 Å of its measured place."], "notes_on_the_results": {"notes": ["Relaxed TiMn₂: space group P6_3/mmc, 12 atoms in the primitive cell, 12.62 Å³ per atom, 6.92 g/cm³", "Neighbours: Ti has 12 Mn (3 at 2.77 and 9 at 2.78 Å) and 4 Ti (3 at 2.90 and 1 at 2.92 Å). Mn1 has 6 Mn at 2.41 Å and 6 Ti at 2.77 Å [icosahedron]. Mn2 has 6 Mn (2 at 2.28, 2 at 2.41 and 2 at 2.45 Å) and 6 Ti at 2.78 Å [icosahedron].", "Formation energy: −0.263 eV per atom, from hcp Ti (space group P6_3/mmc) and α-Mn (space group I-43m, taken as ferrimagnetic, unlike the real metal).", "Magnetism: no moments. No lower state came from starting with parallel or opposed spins. The first, coarse run had moments, which died in the relaxation.", "Band gap (PBE): none, so it is a metal. The density of states at the Fermi level, averaged over about 0.1 eV, is 1.42 per eV per atom."]}, "run_times": {"this_calculation": ["The learned potential PET-OMat, first guess at the structure, which DFT may not use (12 atoms): 8 s on 4 vCPUs (Intel Xeon).", "PBE single point, 18 runs: from 8 s (12 atoms, 8×8×8 k-mesh, light settings) to 3.5 min (24 atoms, 192 k-points, spin-polarised, light settings) on 4 vCPUs (Intel Xeon), summing to 11 min.", "PBE single point, 8 runs (spin-polarised): from 19 s (24 atoms, 160 k-points, light settings) to 2.1 min (24 atoms, 256 k-points, light settings) on 16 vCPUs, summing to 7.8 min.", "PBE relaxation, 6 runs (12 atoms, 320 k-points, spin-polarised): from 11 s (6 steps) to 56 s (7 steps) on 16 vCPUs, summing to 2.8 min.", "PBE single point, 2 runs (12 atoms, spin-polarised, light settings): 29 s (240 k-points) and 55 s (245 k-points) on 4 vCPUs (Intel Xeon).", "PBE single point (24 atoms, 120 k-points, spin-polarised, light settings): 32 s on 16 vCPUs (AMD EPYC).", "PBE single point with band energies (12 atoms, 405 k-points, bands at 138 k-points): 20 s on 4 vCPUs (Intel Xeon).", "Together these used 3.8 vCPU-hours."]}}